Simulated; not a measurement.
{"film": "amorphous Ga–Zn oxide (Ga:Zn = 1:5)", "defect": "one H in an oxygen vacancy", "method": "Plane-wave PAW DFT in VASP 6.6.1, with the potentials In_d, Ga_d_GW, Zn, O and H, at 450 eV, in a periodic amorphous cell of about 72 metal atoms, made self-consistent at the one k-point (¼, ¼, ¼). Each run begins with a rough one in PBEsol, which in a charged cell gives a BRMIX warning, as it starts from neutral atoms. Every run is a single point at a structure that r²SCAN relaxed in our DFT code, in a cell that a learned potential had quenched. A defect's structure is a minimum from a search about one site. It needn't be the lowest there, nor its charge the stable one. The cell has one defect for about 100 O, and a uniform background cancels any charge. Its O are matched to the perfect film's by the least movement, which also names any vacant site, and a distance from the defect is from the nearest of that site and its H. r²SCAN and LAK are meta-GGAs, and HSE06 is a screened hybrid. A shift is a core electron's binding energy, as XPS sees it, less its element's mean in the perfect cell. An initial-state shift has no hole, and is that of the depth of r²SCAN's 1s level, for the metals too. A shift with the hole comes from the cost in total energy of taking an electron from one atom's O 1s, In 3d, Ga 2p or Zn 2p shell and out of the cell, while the valence electrons relax, without spin, and the atoms and the other core electrons are held. That cost less the 1s level's depth is set against its mean over eight O, or two atoms of that metal, drawn at random from the perfect cell, and the difference is added to the initial-state shift. A defect's cell is aligned with the perfect one on the levels of the half of the atoms that lie furthest from the defect. The atoms described are any hydroxyl's O, the nearest metal to any H on metal and, where electrons are trapped, the nearby metal or pair of metals whose spheres gain most s electrons in r²SCAN. Beside an H, those must also match the metals that hold the electrons in our DFT code. If that leaves no O or no metal, the most changed one is added, which is that within 4 Å whose 1s level the defect moves most, up or down. In, Ga and Zn count as bonded to O within 2.65, 2.35 and 2.5 Å, and to H within 2.45, 2.2 and 2.25, and H to O within 1.3.", "film's_making": "The film is modelled by 7 cubic, periodic and stoichiometric cells of 150 atoms, with no surface and no hydrogen of their own. A learned potential cooled each from a melt, at 30 K/ps from 1,900 to 700 K, at no pressure. Most compositions were cooled more slowly, but those like this one then tend to crystallise. 1 more of this film's cells was dropped for beginning to crystallise. r²SCAN relaxed the cells to zero pressure, though a cube keeps a shear stress of about 1 GPa, and aged them: it put a vacancy (neutral, and +2) or a proton at each O, or a hydride beside each metal atom, relaxed, undid that and relaxed again, and kept any form that was over 0.04 eV lower with no O–O or metal–metal bond. A wider search can still find lower ones. A sputtered or ALD film isn't made so, and its structure may differ.", "known_errors": "An initial-state shift can have the wrong sign beside a defect: in our first 450 or so defects, r²SCAN's hole added 0.4 to 1.0 eV at a hydroxyl, and took 0.3 to 1.0 eV from a metal with trapped electrons, 0.2 ± 0.1 from a hydride's metal and 0.1 ± 0.2 from an O beside a vacancy. Beside a charged defect that was alone, with no free carriers, the shifts would be roughly 0.2 eV higher for each positive charge and lower for each negative one, which can be 100% of them, and that isn't added. The few drawn atoms leave the zero of the shifts with a hole unsure by about 0.04 eV, or 8% of a shift of 0.5 eV. In five defects' cells, a cutoff of 600 eV or four k-points moved r²SCAN's shifts by at most 0.01 eV, or 2% of their mean size. Between gases, such shifts were within about 5% of those of PySCF with all electrons, though each metal had only two or three gases. No larger cell was tried, and no second code has repeated a film.", "lab_check": "Against hydroxyls' measured O 1s shifts in eight crystalline hydroxides and oxyhydroxides, r²SCAN's were 14% (0.16 eV) off on average, mostly too small, which passes our bar of 25%. LAK's and HSE06's were 12% off. In amorphous InGaZnO₄, ZnGa₂O₄ and ZnAl₂O₄, seven separations of O 1s from a metal's line, less the same in that metal's own oxide, were 92% (0.23 eV) off in r²SCAN, which misses that bar, though the sources themselves scatter by 0.1 to 0.3 eV. The shifts of metal–metal bonds in GaSe and InSe had the right sign and were 33% too small, but are too few for a test. No shift at a vacancy or a hydride was checked.", "series": "XPS shifts: single H atoms in oxygen vacancies in amorphous Ga–Zn oxide (Ga:Zn = 1:5)", "cell": {"name": "cell 1, site 130", "atoms_with_no_defect": "Ga12 Zn60 O78", "side_Å": 12.43, "film's_density_g/cm³": 5.27}, "charge": "−1", "hydrogen_is": "H on metal", "metals_about_the_vacant_site_in_the_perfect_film": "GaZn3", "atoms_within_4_Å_of_the_defect_or_described_below,_by_their_numbers_in_this_cell,_xyz_in_Å": "the vacant site: -0.79 0.47 -0.24; H 149: 0.00 0.00 0.00; Zn 41: -0.61 1.90 -0.20; Zn 31: 0.44 -0.47 -1.53; Zn 17: -1.03 -0.78 1.22; Ga 7: -2.92 1.25 -0.26; O 87: -2.83 -0.17 1.05; O 116: 2.43 -0.50 -1.21; O 135: 0.07 -0.14 2.78; O 101: -3.01 0.13 -1.93; O 136: 0.69 2.56 1.09; O 72: -0.18 -2.21 -1.84; O 91: 0.83 2.74 -1.48; O 78: -1.15 -2.76 1.01; O 137: -0.03 0.19 -3.32; Zn 63: -1.87 0.76 -3.30; O 97: 1.66 -2.46 1.41; Zn 71: 2.52 1.47 -1.55; Zn 70: 0.46 1.77 2.77; Zn 59: 1.91 -0.95 2.55; Zn 23: 2.76 -2.17 -0.16; Ga 9: -0.99 -3.38 -0.73; O 123: -3.51 3.19 0.18; Ga 5: 0.24 -3.39 2.09; Ga 4: 1.63 3.65 0.05; Zn 29: -4.24 -1.37 0.58; Zn 37: -3.15 -1.89 -2.45", "about_this_form": ["A wider search in r²SCAN has since found a lower form at this site and charge.", "In r²SCAN this form's highest filled level lies over the conduction edge or within 0.3 eV of it, so in a larger cell the band may take its electrons.", "Its H is bonded as at charge +1, and metals nearby trap the two further electrons. Except in Ga-rich films with no In, such forms nearly always lie over their site's form at +1 in HSE06, even with the Fermi level at the conduction edge."], "atoms": [{"line": "O 1s of atom 123", "is": "the most changed O within 4 Å", "neighbours_(and_how_many_O_each_metal_has)": "Zn at 1.95 Å (4 O), Zn at 1.95 Å (4 O), Ga at 2.08 Å (4 O), Zn at 2.11 Å (5 O)", "from_the_defect_Å": 3.87, "in_the_perfect_film": "Ga at 1.92 Å (5 O), Zn at 1.95 Å (4 O), Zn at 2.02 Å (4 O), Zn at 2.15 Å (5 O)", "moved_from_there_Å": 1.22, "initial-state_shift_in_r²SCAN_eV": -0.73, "of_which_the_change_from_the_perfect_film_eV": -0.99, "shift_with_the_hole_eV": {"r²SCAN": -1.14, "LAK": -1.2, "HSE06": -1.22}}, {"line": "Zn 2p of atom 31", "is": "the nearest metal to an H on metal", "neighbours": "O at 1.88, 1.96 and 2.02 Å; H at 1.66 Å; nearest metal Zn at 2.84 Å", "from_the_defect_Å": 1.66, "in_the_perfect_film": "O at 1.89, 1.95, 1.97 and 2.03 Å; nearest metal Zn at 2.82 Å", "moved_from_there_Å": 0.19, "initial-state_shift_in_r²SCAN_eV": 0.27, "of_which_the_change_from_the_perfect_film_eV": 0.87, "shift_with_the_hole_eV": {"r²SCAN": -0.04, "LAK": -0.08, "HSE06": -0.1}}, {"line": "Zn 2p of atom 41", "is": "a metal with a share of the trapped electrons", "neighbours": "O at 1.95 and 2.11 Å; H at 2.01 Å; nearest metal Ga at 2.39 Å", "from_the_defect_Å": 1.44, "in_the_perfect_film": "O at 1.91, 1.91, 1.95 and 2.05 Å; nearest metal Ga at 2.68 Å", "moved_from_there_Å": 0.54, "s_electrons_gained_in_r²SCAN": 0.14, "initial-state_shift_in_r²SCAN_eV": 0.94, "of_which_the_change_from_the_perfect_film_eV": 0.91, "shift_with_the_hole_eV": {"r²SCAN": 0.18, "LAK": 0.15, "HSE06": 0.09}}, {"line": "Ga 2p of atom 7", "is": "a metal with a share of the trapped electrons", "neighbours": "O at 1.93, 1.99, 2.01 and 2.08 Å; nearest metal Zn at 2.39 Å", "from_the_defect_Å": 2.26, "in_the_perfect_film": "O at 1.87, 1.88, 1.92, 1.99 and 2.08 Å; nearest metal Zn at 2.75 Å", "moved_from_there_Å": 0.29, "s_electrons_gained_in_r²SCAN": 0.09, "initial-state_shift_in_r²SCAN_eV": -0.35, "of_which_the_change_from_the_perfect_film_eV": -0.23, "shift_with_the_hole_eV": {"r²SCAN": -0.85, "LAK": -0.84, "HSE06": -0.94}}], "other_atoms_within_4_Å": {"columns": "the atom (and its neighbours), its distance from the defect in Å, its initial-state shift in r²SCAN, and the change in that from the perfect film, in eV", "rows": ["Zn 17 (3 O and 1 H, was 4 O) 1.78 0.34 0.50", "O 87 (GaZn2) 2.49 -0.55 -0.12", "O 116 (Zn4) 2.77 -0.02 0.02", "O 135 (Zn4) 2.79 0.28 -0.04", "O 101 (GaZn3) 2.80 -0.56 -0.33", "O 136 (GaZn2) 2.87 -0.37 -0.17", "O 72 (GaZn2) 2.88 -0.73 0.13", "O 91 (Ga2Zn2) 3.05 0.63 -0.14", "O 78 (Ga2Zn) 3.15 -0.03 -0.03", "O 137 (GaZn2) 3.18 -0.34 0.15", "Zn 63 (4 O) 3.25 -0.32 -0.02", "O 97 (GaZn2) 3.28 -0.41 0.03", "Zn 71 (4 O) 3.30 0.76 -0.04", "Zn 70 (4 O) 3.32 -0.11 -0.11", "Zn 59 (4 O) 3.33 -0.19 0.06", "Zn 23 (4 O) 3.52 -0.06 0.04", "Ga 9 (4 O) 3.59 -0.52 0.01", "Ga 5 (4 O) 3.98 -0.09 0.04", "Ga 4 (4 O) 3.99 0.44 -0.09", "Zn 29 (4 O) 4.00 -0.31 -0.07", "Zn 37 (4 O) 4.00 -0.21 -0.17"]}, "initial-state_shifts_in_r²SCAN_of_the_cell's_77_O": {"mean_change_from_the_perfect_film_of_the_11_within_4_Å_eV": -0.14, "greatest_eV": {"here": 1.01, "at_the_same_sites_in_the_perfect_film": 1.13}, "number_over_+0.8_eV": {"here": 1, "at_the_same_sites_in_the_perfect_film": 1}}, "rough_addition_to_the_shifts_beside_the_defect_if_it_were_alone,_with_no_background_or_free_carriers,_as_a_point_charge_in_the_film's_calculated_static_permittivity_eV": -0.24, "mean_seconds_for_one_hole_on_16_vCPUs,_with_the_last_two_starting_from_r²SCAN's_orbitals": {"the start in PBEsol": 186, "r²SCAN": 230, "LAK": 290, "HSE06": 2124}, "run_times": ["r²SCAN ground state, with core levels and field gradients, in VASP, 2 runs (150 atoms): 291 to 415 s each on 16 vCPUs (AMD EPYC, Intel Xeon).", "single points with a core hole in r²SCAN, then LAK, then HSE06, in VASP, 4 runs (150 atoms): 2,447 to 3,324 s each on 16 vCPUs (AMD EPYC, Intel Xeon).", "LAK ground state, with core levels and field gradients, in VASP (150 atoms): 522 s on 16 vCPUs (Intel Xeon).", "HSE06 ground state, with core levels and field gradients, in VASP (150 atoms): 1,826 s on 16 vCPUs (AMD EPYC)."]}